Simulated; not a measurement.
{"formula": "MgFeSn4", "space_group": "I4/mcm", "property": "Mössbauer parameters", "of": {"nucleus": "119Sn"}, "method": {"name": "r²SCAN", "program": "dft", "known_error": "In our tests its isomer shifts missed 27 measured ones by 0.12 mm/s on average, and its splittings were typically a quarter off, and too large for tin(II)."}, "notes": ["The parameters are for atoms at rest. Velocities are for the γ ray of 23.87 keV. The splitting has the sign of eQVzz, for the excited level's tabulated quadrupole moment Q of −132 mb (Stone, IAEA, INDC(NDS)-0833, 2021).", "The hyperfine field rests on the calculated magnetic order, leaves out its orbital and dipolar parts, and isn't given as a value. At Sb in Pd₂MnSb it was 15% too large (Phys. Rev. C 13, OSTI 7362589).", "The isomer shift is against CaSnO₃ or SnO₂, from the density at the nucleus by a straight line that is fitted to the measured shifts of 27 sites. How well it ranks similar crystals hasn't been tested.", "Spin–orbit coupling is left out, which can move the gradients at and beside Sn. In our tests it moved some heavy elements' by next to nothing, and Bi's in Bi₂Se₃ by over half.", "The gradients are those of the magnetic state, whose order, uneven filling of the orbitals or slight distortion can give a site a gradient or an asymmetry that the structure's symmetry forbids.", "The remaining notes are on the crystal's structure and ground state.", "r²SCAN puts the magnetic metals Cr, Fe and Co too low in energy beside many of their compounds, so one that has been made can seem unstable, most of all where that element is among its competing phases. r²SCAN puts grey tin, the reference for Sn, about 0.1 eV per atom too far below white tin, the metal (against the real difference in Mehl et al., arXiv:2010.07168). So a metal's formation energy can be about 0.1 eV too high for each Sn atom, as our fit to measured intermetallics also finds, with a wide scatter. That changes its energy above the hull only where elemental Sn is a competing phase.", "r²SCAN can give a metal moments that are too large, or that the real one lacks, and can choose the wrong order."], "structure": {"cell": {"a": 6.782, "c": 11.55}, "sites": [["Mg", "4c", 0, 0, 0], ["Fe", "4a", 0, 0, 0.25], ["Sn", "16l", 0.1578, 0.6578, 0.1408]], "relaxed_in": "r²SCAN", "starting_structure": "a calculated one, made by putting other elements into a structure from the Materials Project or the Crystallography Open Database and relaxing it with the learned potential PET-OMat"}, "values": {"sites": {"Sn": {"isomer_shift_mm_per_s": 2.34, "quadrupole_splitting_mm_per_s": 0.92, "Vzz_1e21_V_per_m2": -10.8, "asymmetry": 0.43, "Vzz_axis": "at right angles to c", "contact_hyperfine_field_T": null}}}, "ground_state": {"method": "r²SCAN", "program": "dft", "energy_above_hull_meV_per_atom": 141, "magnetic_order": "antiferromagnetic"}, "notes_on_the_results": {"notes": ["At Sn the calculation gives a contact hyperfine field of zero.", "By Löwdin's projections, Sn's valence shell holds 1.61 s and 2.77 p electrons, of which the p orbital along the axis of Vzz holds 1.07 electrons, and the two across it 0.85 each on average. These counts move charge from anions to cations, so they compare only between sites with like neighbours, and to about 0.03 electron. In our tests such counts followed large changes of a gradient, but not always those of about 10%. In a few test crystals an s electron was worth about +3.6 mm/s of shift, and a p electron −0.4."]}, "run_times": {"this_property": ["r²SCAN single point with electric field gradients, 2 runs (12 atoms, spin-polarised): 66 s (432 k-points) and 85 s (800 k-points) on 16 vCPUs (AMD EPYC).", "r²SCAN single point (12 atoms, 432 k-points, spin-polarised): 78 s on 16 vCPUs (AMD EPYC).", "Together these used 61 vCPU-minutes."]}}